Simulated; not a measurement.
{"material": "TiFe on 6H-SiC(0001)", "family": "contacts to silicon carbide", "design": {"semiconductor": "6H-SiC", "face": "(0001)", "contact": "TiFe"}, "method": "Our DFT code. The contact is strained by up to 7% to fit the semiconductor's face, in up to eight orientations. For each, the learned potential PET-MAD searches where the two crystals end and how their outer atoms lie. Cells are ranked by its interface energy plus its energy for straining 1 nm of the contact. The lowest four, of those within 0.4 J/m² of the lowest, are relaxed in r²SCAN with PAW at 480 eV. Each alternates semiconductor and contact, with no vacuum and two interfaces, which are searched separately. Unless the face is polar, its barrier is the mean of the two. The electrostatic potential in the semiconductor's middle places the bulk's HSE06 band edges against r²SCAN's Fermi level, and the result is the mean over the cells. A cell's k-mesh is shifted to leave out the zone's centre and its other high-symmetry points, so that r²SCAN's narrow gap holds the Fermi level back less. VASP supplied the edges' small steps from the k-mesh to the true extrema, and the valence edge's rise by spin–orbit coupling.", "check_against_measurements": {"summary": "This method failed its comparison with measurements on such contacts. Against 8 published barriers of cleanly laid or reacted contacts on bare 6H-SiC, it was 0.39 eV off (root mean square), and 0.18 eV too high on average. Seven more, on oxygen-covered 3C-SiC, were 0.71 eV too low. Over all 15, the difference between two contacts was 0.51 eV off, which is worse than the 0.41 eV of predicting none, and had the right sign in only 12 of 23 pairs that differ by 0.2 eV or more. Most compounds, and interface energies, are unchecked. The calculated gaps are 0.11 to 0.14 eV under the measured ones in Hara's thesis (Kyoto University). So these values are this method's, and aren't known to be a real contact's.", "properties": {}}, "no_result": "1 of its 1 cells gave no result, as their electrons didn't reach self-consistency, their distances or energies were impossible, or their runs were lost.", "run_times": ["structure search with the learned potential PET-MAD (168 atoms): 629 s on 16 vCPUs (Intel Xeon).", "r²SCAN relaxation in our DFT code (168 atoms): 588 s on 16 vCPUs (Intel Xeon).", "a step, with no result: 18,580 s on 16 vCPUs (Intel Xeon)."]}